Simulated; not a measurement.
{"reaction": "Se(NEtMe)2 → SeH(NEtMe) + MeN=CHMe", "what": "β-Hydride elimination from NEtMe in bis(ethylmethylamido)selenium, in the gas", "ligands": {"NEtMe": "ethylmethylamido"}, "about": "Each species is calculated as one uncharged molecule in vacuum, in its lowest form found, whatever its form in a real solid, liquid or vapour. Molecules are chosen to fill series, and some have never been made.", "series": ["β-Hydride elimination from NEtMe in M(NEtMe)2, in the gas", "β-Hydride elimination from X in SeX2, in the gas"], "method": {"program": "The DFT code, in Gaussian basis sets, with all electrons and scalar relativity (X2C).", "structures": "Shapes, conformers and spins were searched with the learned potential OrbMol-v2. The lowest few of each spin were then relaxed in PBE0-D3(BJ), which also gave the harmonic vibrations. That used x2c-TZVPPall on C and H, and the energies' basis on other atoms.", "energies": "Single points on those structures, each with a search for lower electronic states, in x2c-TZVPPall (quadruple zeta from K on) with added diffuse functions, and with no counterpoise correction. Open shells are unrestricted, and so is a singlet where that lowers it. Each species has the spin that is lowest in ωB97M-V, which is the main method. ωB97M(2) is a double hybrid.", "CCSD(T)": "On restricted Hartree–Fock orbitals, in x2c-TZVPPall, plus MP2's change on going to x2c-QZVPPall with added diffuse functions. Hf to Hg instead have cc-pwCVTZ-PP and cc-pwCVQZ-PP, with core potentials. The valence is correlated, with any shells just under it, and the rest is frozen. It isn't extrapolated to a complete basis.", "thermal_terms": "An ideal gas at 1 bar, of rigid rotors with PBE0-D3(BJ)'s unscaled harmonic vibrations. The entropy of modes under about 100 cm⁻¹ is damped by Grimme's formula. Only one conformer counts, so entropies and free energies of floppy molecules are rough. All the methods share these terms, and the spin–orbit shift.", "charges_and_bond_orders": "Intrinsic charges and spin populations come from the DFT code's own form of intrinsic atomic orbitals, and bond orders are Wiberg–Mayer indices in similar orbitals.", "spin_orbit_coupling": "Only degenerate radicals' first-order lowering is counted, from their PBE0 orbitals, or for a free atom from the DFT code's built-in PBE atom."}, "check_against_measurements": "This kind of step is unchecked, as the check had no such case. On 16 measured enthalpies of reductive elimination (of H2, CH4, SiH4 or a halogen, mostly from groups 13 and 14), ωB97M-V is off by a mean of 11 kJ/mol (3.7%), and passes the marks that were set beforehand.", "check_of_the_search": "Of 139 random reactions that were searched again, with 2.5 times the effort and other random starts, 0 of 263 species and 2 of 32 saddles came out over 4 kJ/mol lower. The largest fall in a barrier was 41 kJ/mol (13%). The reaction enthalpies moved by a mean of 0.1 kJ/mol (0.04%). That leaves out 1 whose repeat hadn't ended.", "products_less_reactants": {"enthalpy_at_298_K_kJ_per_mol": {"ωB97M-V": 30.9, "PBE0-D3(BJ)": 40.8, "r²SCAN-D4": 32.4, "ωB97M(2)": 35.3, "CCSD(T)": 30.0}, "agreement": "The 5 values agree on its sign. They span 11 kJ/mol, or 35% of ωB97M-V's.", "its_parts_kJ_per_mol": {"ωB97M-V electronic energy": 47.9, "spin–orbit shift": 0.0, "PBE0-D3(BJ) zero-point energy": -18.1, "heating to 298 K": 1.1}, "PBE0-D3(BJ)_entropy_at_298_K_J_per_mol_K": 182, "ωB97M-V_Gibbs_energy_at_1_bar_kJ_per_mol": {"298 K": -23, "500 K": -63, "700 K": -103}, "D3(BJ)_dispersion's_part_of_PBE0's_value_kJ_per_mol": 18.3}, "barrier": {"path": "One step, in the reactant's spin, in which a hydrogen moves from the ligand's β carbon to the centre, through a four-membered ring. No other mechanism was searched, and one may be faster.", "search": "It's the lowest found in 32 tries with the learned potential OrbMol-v2, refined in PBE0-D3(BJ). Only the potential's own saddle, which lies close by, was followed downhill to both sides.", "check_against_measurements": "This reaction counts as unchecked, as the check had too few cases like it. A check on 9 measured activation energies (of β-hydride elimination from alkyls of B, Al and Ga, and of the decay of SiH4, Si2H6 and GeH4) missed its marks, as only 5 gave a saddle in PBE0. With ωB97M-V added for such saddles, 9 of the same cases give one, and ωB97M-V is off by a mean of 10 kJ/mol (6.3%), and most on Si2H6, whose saddle lies under its products. Its changes between like molecules are 83% off, and too few are clear for a verdict.", "from_the_separate_reactants_to_the_saddle_without_tunnelling": {"enthalpy_at_298_K_kJ_per_mol": {"ωB97M-V": 203.4, "PBE0-D3(BJ)": 173.6, "r²SCAN-D4": 145.8, "ωB97M(2)": 192.5, "CCSD(T)": 178.9}, "agreement": "The 5 values agree on its sign. They span 58 kJ/mol, or 28% of ωB97M-V's.", "its_parts_kJ_per_mol": {"ωB97M-V electronic energy": 221.3, "spin–orbit shift": 0.0, "PBE0-D3(BJ) zero-point energy": -17.9, "heating to 298 K": 0.0}, "PBE0-D3(BJ)_entropy_at_298_K_J_per_mol_K": 1, "ωB97M-V_Gibbs_energy_at_1_bar_kJ_per_mol": {"298 K": 203, "500 K": 202, "700 K": 202}, "D3(BJ)_dispersion's_part_of_PBE0's_value_kJ_per_mol": 6.9}, "saddle_in_PBE0-D3(BJ)": {"imaginary_wavenumber_cm⁻¹": 474, "breaking": [{"bond": "C–H", "length_Å": 1.318, "order": 0.49}, {"bond": "Se–N", "length_Å": 2.474, "order": 0.4}], "forming": [{"bond": "Se–H", "length_Å": 1.786, "order": 0.39}], "moving_hydrogen's_intrinsic_charge_e": 0.08, "centre's_intrinsic_charge_e": 0.23, "atoms_Å": "Se 0.000 0.000 0.000; C 1.047 -3.509 0.798; C 1.527 -2.107 1.139; N 0.452 -1.151 1.307; C -0.321 -1.273 2.519; H 0.409 -3.921 1.582; H 0.480 -3.498 -0.135; H 1.898 -4.181 0.675; H 2.177 -1.737 0.345; H 2.120 -2.131 2.062; H 0.332 -1.211 3.397; H -0.861 -2.225 2.568; H -1.049 -0.466 2.567; C -2.452 1.658 -1.720; C -1.044 1.229 -2.050; N -0.046 1.954 -1.516; C 1.200 1.883 -2.240; H -2.517 1.916 -0.664; H -3.173 0.868 -1.940; H -2.715 2.542 -2.305; H -0.894 0.852 -3.074; H -0.988 0.037 -1.488; H 1.402 0.892 -2.671; H 1.177 2.607 -3.065; H 2.030 2.154 -1.588"}}, "rates": {"method": "Transition-state theory for this one path, with no tunnelling or recrossing. It's capped where the step or its reverse would outrun the collisions of hard spheres 5 Å across. It's the forward rate alone, in the high-pressure limit, so a small molecule at a reactor's pressure can be far slower, and a surface far faster. The rates aren't checked against measurements, and an error of 10 kJ/mol changes one 8-fold at 300 °C. The methods share their entropies, whose error can be tenfold too, and isn't in the spread.", "200 °C": {"log10_of_the_rate_per_s": {"ωB97M-V": -9.4, "PBE0-D3(BJ)": -6.1, "r²SCAN-D4": -3.0, "ωB97M(2)": -8.2, "CCSD(T)": -6.7}, "spread_across_methods_in_powers_of_ten": 6.4, "in_ωB97M-V": {"set_by": "the saddle", "ΔH_kJ_per_mol": 203, "log10_of_the_prefactor_of_exp(−ΔH/RT)_per_s": 13.1}}, "300 °C": {"log10_of_the_rate_per_s": {"ωB97M-V": -5.4, "PBE0-D3(BJ)": -2.6, "r²SCAN-D4": -0.1, "ωB97M(2)": -4.4, "CCSD(T)": -3.1}, "spread_across_methods_in_powers_of_ten": 5.3, "in_ωB97M-V": {"set_by": "the saddle", "ΔH_kJ_per_mol": 203, "log10_of_the_prefactor_of_exp(−ΔH/RT)_per_s": 13.2}}, "400 °C": {"log10_of_the_rate_per_s": {"ωB97M-V": -2.5, "PBE0-D3(BJ)": -0.2, "r²SCAN-D4": 1.9, "ωB97M(2)": -1.7, "CCSD(T)": -0.6}, "spread_across_methods_in_powers_of_ten": 4.5, "in_ωB97M-V": {"set_by": "the saddle", "ΔH_kJ_per_mol": 203, "log10_of_the_prefactor_of_exp(−ΔH/RT)_per_s": 13.3}}}, "species": [{"species": "Se(NEtMe)2", "name": "bis(ethylmethylamido)selenium", "formula": "C6H16N2Se", "spin": "singlet", "starts_relaxed": {"by the learned potential": 32, "by DFT, until clearly higher": 3}, "in_PBE0-D3(BJ)": {"bonds_to_the_centre": [{"ligand": "NEtMe", "count": 2, "distances_Å": {"Se–N": 1.828}, "bond_order": 0.93, "relaxed_force_constant_N_per_m": 272, "ligand's_intrinsic_charge_e": -0.22}], "angles_degrees": {"N–Se–N": [110]}, "centre's_charge_e": {"intrinsic": 0.43, "Bader": 0.74}, "dipole_moment_D": 1.84, "highest_filled_level_eV": -6.1, "orbital_gap_eV": 5.86, "zero_point_energy_kJ_per_mol": 581.3, "entropy_at_298_K_J_per_mol_K": 466, "strongest_harmonic_infrared_bands_[cm⁻¹,km/mol]": [[1024, 54], [1240, 58], [2982, 181], [3052, 89], [3131, 67]], "atoms_Å": "Se 0.000 0.000 0.000; C -3.983 0.894 0.155; C -2.694 0.360 0.752; N -1.512 1.006 0.207; C -1.353 2.391 0.595; H -3.970 0.795 -0.932; H -4.836 0.333 0.543; H -4.145 1.945 0.400; H -2.610 -0.707 0.539; H -2.727 0.467 1.848; H -1.316 2.523 1.686; H -0.433 2.786 0.167; H -2.183 2.991 0.215; C 2.378 1.469 1.645; C 1.347 0.674 2.413; N 0.723 -0.389 1.641; C -0.035 -1.299 2.472; H 2.860 2.190 2.308; H 3.144 0.808 1.236; H 1.929 2.014 0.815; H 0.592 1.350 2.845; H 1.837 0.186 3.265; H -0.465 -2.088 1.856; H 0.631 -1.758 3.210; H -0.850 -0.805 3.021"}}, {"species": "SeH(NEtMe)", "name": "(ethylmethylamido)hydridoselenium", "formula": "C3H9NSe", "spin": "singlet", "starts_relaxed": {"by the learned potential": 32, "by DFT, until clearly higher": 2}, "in_PBE0-D3(BJ)": {"bonds_to_the_centre": [{"ligand": "H", "count": 1, "distances_Å": {"Se–H": 1.487}, "bond_order": 0.94, "relaxed_force_constant_N_per_m": 303, "ligand's_intrinsic_charge_e": 0.02}, {"ligand": "NEtMe", "count": 1, "distances_Å": {"Se–N": 1.842}, "bond_order": 0.96, "relaxed_force_constant_N_per_m": 282, "ligand's_intrinsic_charge_e": -0.17}], "angles_degrees": {"H–Se–N": [98]}, "centre's_charge_e": {"intrinsic": 0.14, "Bader": 0.45}, "dipole_moment_D": 1.39, "highest_filled_level_eV": -6.65, "orbital_gap_eV": 6.35, "zero_point_energy_kJ_per_mol": 310.4, "entropy_at_298_K_J_per_mol_K": 354, "strongest_harmonic_infrared_bands_[cm⁻¹,km/mol]": [[2281, 57], [2949, 46], [2966, 78], [3052, 38], [3067, 40]], "atoms_Å": "Se 0.000 0.000 0.000; H 0.285 -1.292 -0.679; C -2.594 0.978 -1.709; C -1.251 0.766 -2.368; N -0.123 1.066 -1.498; C 1.124 1.133 -2.232; H -2.733 0.298 -0.867; H -3.395 0.798 -2.427; H -2.681 2.001 -1.339; H -1.159 1.443 -3.224; H -1.179 -0.259 -2.771; H 1.380 0.183 -2.727; H 1.040 1.905 -3.002; H 1.937 1.398 -1.558"}}, {"species": "MeN=CHMe", "name": "N-methylethanimine", "formula": "C3H7N", "smiles": "CC=NC", "spin": "singlet"}], "run_times": ["search over shapes, conformers and spins, with the learned potential OrbMol-v2, 3 runs (11 to 25 atoms): 27 to 109 s each on 4 vCPUs (AMD EPYC, Intel Xeon).", "PBE0-D3(BJ) relaxations and vibrations, in the DFT code (25 atoms): 485 s on 8 vCPUs (AMD EPYC).", "single points in four functionals, with PBE0's charges and bond orders, in the DFT code, 2 runs (25 atoms): 162 to 326 s each on 8 vCPUs (AMD EPYC).", "PBE0-D3(BJ) relaxations and vibrations, in the DFT code, 2 runs (11 to 14 atoms): 15 to 213 s each on 4 vCPUs (AMD EPYC).", "single points in four functionals, with PBE0's charges and bond orders, in the DFT code, 2 runs (11 to 14 atoms): 34 to 129 s each on 4 vCPUs (AMD EPYC).", "CCSD(T) in a triple-zeta basis, and MP2 in a quadruple-zeta one, in the DFT code, 2 runs (25 atoms): 23 to 31 s each on one H200.", "CCSD(T) in a triple-zeta basis, and MP2 in a quadruple-zeta one, in the DFT code (14 atoms): 71 s on 16 vCPUs (AMD EPYC).", "CCSD(T) in a triple-zeta basis, and MP2 in a quadruple-zeta one, in the DFT code (11 atoms): 12 s on 8 vCPUs (AMD EPYC).", "search for the saddle point, with the learned potential OrbMol-v2 (25 atoms): 1,292 s on 4 vCPUs (AMD EPYC).", "PBE0-D3(BJ) saddle search and vibrations, in the DFT code (25 atoms): 245 s on 8 vCPUs (AMD EPYC)."]}